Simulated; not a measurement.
{"formula": "KCoF3", "space_group": "Pm-3m", "property": "relaxed structure and ground state", "method": {"name": "r²SCAN+U (U = 2.3 eV on Co)", "program": "dft", "in_general": "The crystal is relaxed with density functional theory in a plane-wave PAW code, using r²SCAN+U, with spin. That is r²SCAN, a meta-GGA functional, with Dudarev's U of 1.4 eV on Ti, 1 eV on V, 1 eV on Cr, 1.7 eV on Mn, 2.5 eV on Fe, 2.3 eV on Co, 2.4 eV on Ni, 2.7 eV on Mo and 3 eV on W. DFT starts from a learned potential's guess (PET-MAD or PET-OMat) where that lies near the starting structure, and from the starting structure too where the guess goes far. A few collinear magnetic orders are tried wherever a moment survives, and the relaxation keeps the starting symmetry unless such an order, or an order of the orbitals, lowers it. All this is at 0 K, for perfectly ordered crystals, without zero-point energy, spin–orbit coupling or long-range dispersion forces. Each U acts on the metal's d orbitals, made orthogonal to its neighbours' orbitals. Shinagawa et al. fitted the values to oxides' enthalpies and cathodes' voltages (2026, arXiv:2611.35542), and we refitted V's and Fe's to measured enthalpies, since theirs act on other orbitals and are too strong on these. With a U the d electrons can settle in several states. So where a magnetic ion's electrons have a choice of orbitals, or a magnet has little or no gap, the DFT code searches for the lowest state within the cell. Where its orbitals have less symmetry than the crystal, the atoms are free to follow. Bonding puts some charge into orbitals that are formally empty, most often under 0.4 of an electron for each orbital and spin, but up to about 0.75 in those that point at the anions around trivalent or tetravalent Mn or Ni. So a d shell's printed occupations add up to more than its ion's count, by about 0.3 for a divalent ion in an oxide, 1 for a trivalent one, 2 for a tetravalent one, and 2 to 4.5 where it is formally empty.", "caveats": ["The reference energies of O₂, F₂, Cl₂ and each metal with a U, and most values of U, were fitted to measured formation enthalpies, which may have included this crystal's."]}, "caution": "Some of these results are doubtful; see the notes after them.", "structure": {"cell": {"a": 4.064}, "sites": [["K", "1a", 0, 0, 0], ["Co", "1b", 0.5, 0.5, 0.5], ["F", "3c", 0, 0.5, 0.5]], "relaxed_in": "r²SCAN+U (U = 2.3 eV on Co)", "starting_structure": "a measured one from the Crystallography Open Database", "before_relaxation": {"space_group": "Pm-3m", "cell": {"a": 4.071}, "sites": [["K", "1a", 0, 0, 0], ["Co", "1b", 0.5, 0.5, 0.5], ["F", "3c", 0, 0.5, 0.5]]}}, "values": {"volume_Å3_per_atom": 13.43, "density_g_per_cm3": 3.83, "formation_energy_eV_per_atom": -2.694, "band_gap_eV": 3.88, "least_direct_gap_eV": 3.89, "magnetic_order": "antiferromagnetic", "net_spin_moment_μB_per_formula_unit": 0.0, "largest_atomic_spin_moment_μB": 2.63}, "measured": ["Measured at an unlisted temperature: a = 4.071 Å (Knox, Acta Crystallographica 14, 583, 1961; COD 2310428). The relaxed volume is 0.5% smaller."], "notes_on_the_results": {"notes": ["Relaxed KCoF₃: space group Pm-3m, 5 atoms in the primitive cell, 13.43 Å³ per atom, 3.83 g/cm³", "Neighbours: K has 12 F at 2.87 Å [KF₁₂ cuboctahedron]. Co has 6 F at 2.03 Å [CoF₆ octahedron]. F has 2 Co at 2.03 Å (180° apart) and 4 K at 2.87 Å. The shortest K–Co distance is 3.52 Å.", "Formation energy: −2.694 eV per atom, from bcc K (space group Im-3m), Co's fitted energy and F₂'s fitted energy.", "Magnetism: antiferromagnetic, with no net moment. Spins are opposed in all of the Co–Co pairs at 4.06 Å and in none at 5.75 Å. The spins form alternating (111) layers, 2.3 Å apart. The pairs that F bridges at over 140° are Co–F–Co at 4.06 Å (180°), all opposed. The moments within atomic spheres, whose radii are about 0.4 of each atom's shortest bond and so grow with it, are Co ±2.63 μB.", "This is the lowest state found from seven collinear starts. On the structure to which parallel spins first relaxed, rougher runs with fewer k-points give the states these energies in meV per Co, by the share of Co–Co pairs that are opposed: this order (all at 4.07 Å), −51; 2/3 at 4.07 Å, −35; 1/3 at 4.07 Å, −17.9; parallel, 0. With each relaxed and with the full k-points, this state lies 45 meV per Co below parallel spins. The list leaves out the state without moments, which lies at +2426.", "Parallel spins gain 5.8 meV per Co when they are relaxed from bonds that are long and short in turn from ion to ion, which the starting symmetry forbids. The comparison of the orders is with that state, and so holds a change of structure, and perhaps of the orbitals' filling, that the list's differences don't.", "Occupations of the d shells' natural orbitals, out of 1 for each spin, with U = 2.3 eV on Co: Co, majority 1.00 × 3, 0.99 × 2 and minority 1.00 × 2, 0.09 × 2, 0.03.", "These electrons may settle in several states, and this is the lowest that a search found in this cell. Their orbitals have less symmetry than the starting structure, and the atoms were free to follow. A run that starts from free atoms' orbitals, with high parallel spins, ends instead in a metal. That lies 219 meV per atom above the lowest state that a search of the orbitals finds, with both on a starting guess that a learned potential had relaxed and DFT hadn't.", "Band gap (r²SCAN+U): 3.88 eV, indirect. The least direct gap is 3.89 eV. That is in the zone of the magnetic cell, which is twice as large as the crystal's primitive cell and folds its bands."]}, "run_times": {"this_calculation": ["r²SCAN+U single point, 20 runs: from 2 s (5 atoms, 108 k-points, light settings) to 3.1 min (10 atoms, 4×4×4 k-mesh, spin-polarised) on 4 vCPUs (AMD EPYC), summing to 6.4 min.", "r²SCAN+U search for the lowest filling of the orbitals, 5 runs (spin-polarised, light settings): from 3 s to 66 s (both of those: 10 atoms, 16 k-points) on 4 vCPUs (AMD EPYC), summing to 3.2 min.", "r²SCAN+U relaxation, 2 runs (5 atoms, 128 k-points, spin-polarised): 8 s (3 steps) and 10 s (4 steps) on 4 vCPUs (AMD EPYC).", "r²SCAN+U relaxation, 7 runs (spin-polarised): from 6 s (5 atoms, 9×9×9 k-mesh, 2 steps) to 1.8 min (10 atoms, 4×4×4 k-mesh, 17 steps) on 16 vCPUs (AMD EPYC), summing to 7.4 min.", "r²SCAN+U single point with band energies (10 atoms, 7×7×7 k-mesh, bands at 61 k-points, spin-polarised): 8 s on 16 vCPUs (AMD EPYC).", "r²SCAN+U single point with band energies (10 atoms, 7×7×7 k-mesh, bands at 19 k-points, spin-polarised): 21 s on 4 vCPUs (AMD EPYC).", "Together these used 2.7 vCPU-hours."]}}